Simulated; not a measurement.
{"formula": "RbFe2Br8", "space_group": "C2/m", "property": "altermagnetism and spin splitting", "method": {"name": "r²SCAN+U+rVV10 (U = 2.5 eV on Fe)", "program": "dft", "known_error": "Its classing of a given order agreed with a second analysis for all 137 antiferromagnets in our tests, so it is as sure as the calculated order and structure."}, "notes": ["The remaining notes are on the crystal's structure and ground state.", "r²SCAN+U+rVV10 can choose the wrong magnetic order, or give one to a crystal that really has none."], "caution": "The crystal's structure or ground state is in some doubt; see the notes after the results.", "structure": {"cell": {"a": 13.796, "b": 6.605, "c": 8.859, "beta": 111.68}, "sites": [["Rb", "2a", 0, 0, 0], ["Fe", "4i", 0.2001, 0, 0.6719], ["Br", "4i", 0.1791, 0, 0.3996], ["Br", "4i", 0.376, 0, 0.8427], ["Br", "8j", 0.1072, 0.2618, 0.739]], "relaxed_in": "r²SCAN+U+rVV10 (U = 2.5 eV on Fe)", "starting_structure": "a calculated one from the Alexandria database"}, "values": {"is_altermagnet": false, "largest_spin_moment_within_a_sphere_μB": 3.83}, "ground_state": {"method": "r²SCAN+U+rVV10", "program": "dft", "energy_above_hull_meV_per_atom": 95, "magnetic_order": "antiferromagnetic"}, "notes_on_the_results": {"notes": ["In the calculated order, spins are opposed in all of the Fe–Fe pairs at 5.02 Å and in all at 5.23 Å. The real crystal's pattern can be another.", "It isn't an altermagnet, since an inversion takes one spin's atoms to the other's, which makes the two spins' bands the same at every k-point. None of the orders that were searched is one.", "The remaining notes are on the crystal's structure and ground state.", "The ground state's Fermi level lies about 0.7 eV below a gap of about 1.2 eV, with 1 hole between them for every 11 atoms.", "The crystal comes out as a metal with its U, which suits insulators: a U favours moments, and an order of charges or orbitals that would open a gap can be missed."]}}